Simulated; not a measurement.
{"guest": "Ga", "face": "Ru(10-11)", "about": "Ga in place of Ru, from the face inwards. That bears on whether it gathers at the face of a growing film of Ru, or is buried in it. The face was cut from the crystal with a = 2.71, c = 4.28 Å.", "method": "Plane-wave PAW DFT in VASP 6.6.1, with its usual datasets at 450 eV. rev-vdW-DF2 made the structures, from the proposals of the learned potential PET-MAD. RPBE, BEEF-vdW and r²SCAN+rVV10 are single points on those, with all lengths scaled to each one's own lattice. The face is an ideal one, in a small cell with no other defect, and energies are electronic unless they say otherwise. The slab is Ru60, 10.5 Å thick with its lowest 20 atoms held, in a cell of 0.66 nm² by 24.1 Å. Its k-mesh is 3×3 for structures and 4×4 shifted for energies, which are extrapolated from a Gaussian smearing of 0.2 eV, and have a dipole correction. The slab's runs have no spin, and each state was tested for a magnet from one start in rev-vdW-DF2. Against rev-vdW-DF2's, lengths are +0.9% in RPBE, +0.8% in BEEF-vdW, -0.3% in r²SCAN+rVV10. The guest is counted from GaH3 less 3/2 H2, in the gas, and the atom that it replaces from solid Ru.", "search": "One Ru atom was replaced in each of 4 of its planes. At each site, PET-MAD relaxed 32 starts up to 1.5 Å off the site, and DFT the lowest one or two that stayed within 2.4 Å of it and left the other atoms on theirs. Any structure in which whole planes of the film had slid was set aside, even if lower, since these values are for the unfaulted film. The guest may be lower between the atoms, on top of the face, or where a neighbour has filled the site, none of which is sought here, and nor is any barrier.", "known_errors": ["Our check against measurements, mostly quoted ones, had only lone atoms in pure metals, with no halogen and only two on a lattice site. It added the interstitials' zero-point energies. For the deepest H's energy against the enthalpy of solution in the bulk, in 14 cases (H), rev-vdW-DF2 was off by a mean 0.11 eV (24% of their mean size), and by 21% in the changes between them, which met our mark. The first figure is 42% in RPBE, 52% in BEEF-vdW and 23% in r²SCAN+rVV10. For the face's state against the deepest, beside the enthalpy of segregation, in 15 cases (C, S, Si and H), rev-vdW-DF2 was off by a mean 0.29 eV (23% of their mean size), and by 56% in the changes between them, which missed our mark. The first figure is 25% in RPBE, 25% in BEEF-vdW and 30% in r²SCAN+rVV10. Those on a lattice site were off by 0.70 eV (50%) and 0.75 eV (79%), against measurements that we had marked beforehand as weak.", "In random samples, the differences between a case's states and tops moved by a mean 0.01 eV (1% of their mean size) and at most 0.10 eV, in 174 cases, with two more k-points each way in rev-vdW-DF2. Lone atoms' formation energies then moved by a mean 0.01 eV (1% of their mean size) and at most 0.14 eV, in 171 cases. The Bader charges' grid wasn't tested.", "Our DFT code, a second code with its own datasets, differed on the energies between states and tops by a mean 0.02 eV (1% of their mean size) and at most 0.14 eV, in 122 cases, and in r²SCAN+rVV10 by a mean 0.02 eV (1% of their mean size) and at most 0.15 eV, in 122 cases. It didn't repeat the formation energies.", "On lattice sites, a larger slab moved those differences in rev-vdW-DF2 by a mean 0.11 eV (13% of their mean size) and at most 0.53 eV, in 18 cases, and the formation energies by a mean 0.09 eV (5% of their mean size) and at most 0.59 eV, in 20 cases.", "Between the atoms, a larger slab moved those differences in rev-vdW-DF2 by a mean 0.08 eV (4% of their mean size) and at most 0.37 eV, in 9 cases, and the formation energies by a mean 0.05 eV (4% of their mean size) and at most 0.20 eV, in 9 cases.", "With three times the starts, on the same potential, 1 of 119 states and 1 of 15 tops were new or over 0.05 eV lower."], "sites": [{"site_under_the_outermost_atoms_Å": 0.0, "the_guest_lies": "in the site", "formation_energy_eV": {"rev-vdW-DF2": -3.12, "RPBE": -2.67, "BEEF-vdW": -2.92, "r²SCAN+rVV10": -3.28, "range": "0.61 eV, 20% of their mean size", "signs": "agree"}, "energy_over_that_at_4.4_Å_eV": {"rev-vdW-DF2": -1.62, "RPBE": -1.47, "BEEF-vdW": -1.48, "r²SCAN+rVV10": -1.6, "range": "0.15 eV, 10% of their mean size", "signs": "agree"}, "in_rev-vdW-DF2": {"move_off_the_site_Å": 0.22, "height_over_the_clean_face's_outermost_atoms_Å": 0.2, "nearest_neighbours_Å": {"Ru": [2.65, 2.69, 2.69, 2.72, 2.72, 2.79, 2.79, 2.8]}, "bader_charge_e": 0.26, "largest_move_of_a_film_atom_Å": 0.05, "it_and_its_neighbours_Å": "Ga 0.00 0.00 0.20; Ru 1.52 2.12 -0.26; Ru -2.42 -1.06 -0.29; Ru -0.24 -2.63 -0.29; Ru -2.24 1.53 0.01; Ru 2.17 -1.64 0.01; Ru 1.73 0.06 -1.98; Ru -0.49 1.66 -1.98; Ru -0.71 -0.99 -2.32"}}, {"site_under_the_outermost_atoms_Å": 0.3, "the_guest_lies": "in the site", "formation_energy_eV": {"rev-vdW-DF2": -2.88, "RPBE": -2.46, "BEEF-vdW": -2.71, "r²SCAN+rVV10": -3.05, "range": "0.59 eV, 21% of their mean size", "signs": "agree"}, "energy_over_that_at_4.4_Å_eV": {"rev-vdW-DF2": -1.38, "RPBE": -1.26, "BEEF-vdW": -1.27, "r²SCAN+rVV10": -1.37, "range": "0.12 eV, 9% of their mean size", "signs": "agree"}, "in_rev-vdW-DF2": {"move_off_the_site_Å": 0.27, "height_over_the_clean_face's_outermost_atoms_Å": -0.03, "nearest_neighbours_Å": {"Ru": [2.64, 2.64, 2.64, 2.72, 2.72, 2.79, 2.79, 2.9, 2.9]}, "bader_charge_e": 0.28, "largest_move_of_a_film_atom_Å": 0.07, "it_and_its_neighbours_Å": "Ga 0.00 0.00 -0.03; Ru -1.54 -2.14 0.00; Ru 0.30 2.63 0.00; Ru 2.39 1.12 0.00; Ru 2.24 -1.51 -0.28; Ru -2.15 1.65 -0.28; Ru 0.23 -1.99 -1.97; Ru -1.96 -0.42 -1.97; Ru -0.40 1.74 -2.31; Ru 1.77 0.17 -2.31"}}, {"site_under_the_outermost_atoms_Å": 2.3, "the_guest_lies": "in the site", "formation_energy_eV": {"rev-vdW-DF2": -1.33, "RPBE": -1.02, "BEEF-vdW": -1.29, "r²SCAN+rVV10": -1.51, "range": "0.49 eV, 38% of their mean size", "signs": "agree"}, "energy_over_that_at_4.4_Å_eV": {"rev-vdW-DF2": 0.17, "RPBE": 0.18, "BEEF-vdW": 0.15, "r²SCAN+rVV10": 0.17, "range": "0.03 eV, 18% of their mean size", "signs": "agree"}, "in_rev-vdW-DF2": {"move_off_the_site_Å": 0.05, "height_over_the_clean_face's_outermost_atoms_Å": -2.32, "nearest_neighbours_Å": {"Ru": [2.63, 2.66, 2.66, 2.66, 2.66, 2.67, 2.68, 2.68, 2.73, 2.73, 2.73, 2.73]}, "bader_charge_e": 0.49, "largest_move_of_a_film_atom_Å": 0.06, "it_and_its_neighbours_Å": "Ga 0.00 0.00 -2.32; Ru 0.68 0.95 0.04; Ru -1.98 -0.42 -4.05; Ru 0.23 -2.01 -4.05; Ru 0.49 -1.64 -0.28; Ru -1.71 -0.06 -0.28; Ru -1.55 -2.15 -1.96; Ru 0.23 2.64 -1.93; Ru 2.43 1.06 -1.93; Ru -0.43 1.73 -4.38; Ru 1.78 0.14 -4.38; Ru 2.23 -1.58 -2.27; Ru -2.21 1.61 -2.27"}}, {"site_under_the_outermost_atoms_Å": 4.4, "the_guest_lies": "in the site", "formation_energy_eV": {"rev-vdW-DF2": -1.5, "RPBE": -1.2, "BEEF-vdW": -1.44, "r²SCAN+rVV10": -1.68, "range": "0.48 eV, 33% of their mean size", "signs": "agree"}, "in_rev-vdW-DF2": {"move_off_the_site_Å": 0.01, "height_over_the_clean_face's_outermost_atoms_Å": -4.36, "nearest_neighbours_Å": {"Ru": [2.67, 2.67, 2.67, 2.67, 2.67, 2.69, 2.73, 2.73, 2.73, 2.73, 2.76, 2.76]}, "bader_charge_e": 0.42, "largest_move_of_a_film_atom_Å": 0.06, "it_and_its_neighbours_Å": "Ga 0.00 0.00 -4.36; Ru 2.43 1.05 -4.01; Ru 0.22 2.64 -4.01; Ru -1.99 -0.45 -6.09; Ru 0.21 -2.03 -6.09; Ru -1.55 -2.15 -4.03; Ru 0.67 0.92 -1.93; Ru 1.76 0.12 -6.44; Ru -0.44 1.71 -6.44; Ru -2.22 1.59 -4.36; Ru 2.22 -1.60 -4.36; Ru -1.78 -0.13 -2.26; Ru 0.44 -1.73 -2.26"}}], "run_times": ["rev-vdW-DF2 single points on a crystal at several volumes in VASP (2 atoms): 370 s on 16 vCPUs (AMD EPYC).", "RPBE single points on a crystal at several volumes in VASP (2 atoms): 45 s on 16 vCPUs (AMD EPYC).", "BEEF-vdW single points on a crystal at several volumes in VASP (2 atoms): 384 s on 16 vCPUs (AMD EPYC).", "r²SCAN+rVV10 single points on a crystal at several volumes in VASP (2 atoms): 132 s on 16 vCPUs (AMD EPYC).", "a search with the learned potential PET-MAD, 5 runs (60 atoms): 32 to 67 s each on 16 vCPUs (AMD EPYC, Intel Xeon).", "rev-vdW-DF2 relaxation of a slab in VASP, with the learned potential PET-MAD choosing the steps, 6 runs (60 atoms): 930 to 1,696 s each on 16 vCPUs (AMD EPYC, Intel Xeon).", "rev-vdW-DF2 single point on a slab in VASP, with Bader's charges by critic2, 5 runs (60 atoms): 956 to 1,200 s each on 16 vCPUs (AMD EPYC, Intel Xeon).", "RPBE, BEEF-vdW and r²SCAN+rVV10 single points on a slab in VASP, 5 runs (60 atoms): 4,899 to 7,414 s each on 16 vCPUs (AMD EPYC, Intel Xeon).", "rev-vdW-DF2 test for spin in VASP, 5 runs (60 atoms): 1,817 to 3,163 s each on 16 vCPUs (AMD EPYC, Intel Xeon).", "rev-vdW-DF2 relaxation of a molecule, and its single points in four functionals, in VASP, 2 runs (2 to 4 atoms): 132 to 321 s each on 16 vCPUs (AMD EPYC)."]}